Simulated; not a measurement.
{"formula": "K3Bi2PaO9", "space_group": "P-3m1", "property": "band gap", "method": {"name": "HSE06, without phonons or spin–orbit coupling, but for the values that name the coupling", "program": "dft", "known_error": "In our three tests on gaps that end in an empty f level, HSE06 without spin–orbit coupling lay 0 to 1.1 eV above the measured optical gap."}, "notes": ["The change that spin–orbit coupling makes to the gap is from HSE06 made self-consistent with it.", "The remaining notes are on the crystal's structure and ground state.", "Few compounds of Pa have been made, so a missing competing phase is likelier than usual."], "structure": {"cell": {"a": 5.976, "c": 7.347}, "sites": [["K", "1a", 0, 0, 0], ["K", "2d", "1/3", "2/3", 0.3242], ["Bi", "2d", "1/3", "2/3", 0.837], ["Pa", "1b", 0, 0, 0.5], ["O", "3e", 0.5, 0, 0], ["O", "6i", 0.1685, 0.8315, 0.6707]], "relaxed_in": "r²SCAN", "starting_structure": "a calculated one from the Alexandria database"}, "values": {"band_gap_eV": 1.22, "gap_type": "indirect, but nearly direct", "valence_top_at": "K", "conduction_bottom_at": "Γ", "least_direct_gap_eV": 1.24, "least_direct_gap_at": "Γ", "band_gap_with_spin_orbit_eV": 1.0, "gap_type_with_spin_orbit": "direct, or nearly so", "least_direct_gap_with_spin_orbit_eV": 1.0}, "ground_state": {"method": "r²SCAN", "program": "dft", "energy_above_hull_meV_per_atom": 24, "band_gap_eV": 0.38, "band_gap_with_spin_orbit_eV": 0.3, "magnetic_order": "none"}, "notes_on_the_results": {"notes": ["The coupling changes the ground state's gap by at most a third, and on average narrows its direct gaps by under a third of the least one, so the bands are taken not to be inverted by it."]}, "run_times": {"this_property": ["HSE06 single point with band energies, 2 runs (15 atoms, 100 k-points): 69 s (bands at 1 k-point) and 1.9 min (bands at 4 k-points) on 16 vCPUs (Intel Xeon).", "HSE06 single point (15 atoms, 72 k-points): 43 s on 16 vCPUs (Intel Xeon).", "HSE06+SOC single point (15 atoms, 72 k-points): 9.1 min on 16 vCPUs (Intel Xeon).", "HSE06+SOC single point with band energies (15 atoms, 72 k-points, bands at 3 k-points): 6.3 min on 32 vCPUs (Intel Xeon).", "Together these used 6.8 vCPU-hours."]}}